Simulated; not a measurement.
{"material": "amorphous Al₄₆La₂₄Y₁₉B₁₁ oxynitride with 41% N", "family": "silicate glasses and oxynitrides", "design": {"base": "Al", "second": "B", "second_percent": 11, "third": "Y", "third_percent": 19, "fourth": "La", "fourth_percent": 24, "nitrogen": 41}, "nominal_atomic_percent": {"Al": 20.49, "B": 4.9, "La": 10.69, "N": 22.74, "O": 32.72, "Y": 8.46}, "method": "One cell of this glass, which learned potentials quenched from the melt and DFT then relaxed. One cell's values scatter about the glass's. Springs kept the hot anions from pairing. So fast a quench leaves more disorder than a real glass has, and the composition may really crystallise or unmix. VASP then calculated the cells in r²SCAN+rVV10 at one k-point, without spin. A cell counts as relaxed if no force is over 0.15 eV/Å. A learned potential proposes how the ions follow a strain or a field, and directions in which it slides are pinned. That can leave one cell's modulus a fifth too high. The moduli are Voigt's averages, an upper bound. Neighbours are counted within 1.32 times the cation's usual distance to its three nearest anions, and their means are over the cations. The mean bond length averages each kind of bond's median. The formation energy is from the elements' crystals and molecules, whose runs had their own cutoff and k-meshes, with no correction. The electrons' responses are plain r²SCAN's. The spectrum is of independent electrons on a finer mesh, with the empty bands raised by HSE06's shift. Tauc's line is fitted where α is 30,000 to 200,000 per cm, and no gap is given where it ends well below the cells' lowest transitions. The index is at 633 nm, from ε∞ in a finite field, with that spectrum's dispersion.", "check_against_measurements": {"summary": "Against measurements on dense films and bulk glasses of oxides and oxynitrides, this method's mean error, and its root-mean-square error in a change, were: density 1% low and 5% (45 cases); Young's modulus 18% low and 21% (29 cases); index 1% high and 3% (34 cases); dielectric constant κ 3% low and 37% (76 cases); Tauc gap 13% low and 23% (31 cases, and 1 with no value). Over amorphous materials of all sorts, they were 1% high and 2% for 50 bond lengths, and 1% high and 13% for 53 coordination numbers. No formation energy or thermal conductivity was compared.", "properties": {"density": {"bar": "met", "least_change_taken_as_resolved": "12%"}, "Young's modulus": {"bar": "missed, with an error in a change of 21% (23% among films), against a bar of 11% and 64% for predicting no change", "least_change_taken_as_resolved": "26%"}, "refractive index": {"bar": "missed, with an error in a change of 4.1% among films, against a bar of 3.5% and 19% for predicting no change", "least_change_taken_as_resolved": "7%"}, "dielectric constant κ": {"bar": "missed, with an error in a change of 37% (45% among films), against a bar of 15% and 90% for predicting no change", "least_change_taken_as_resolved": "57%"}, "Tauc gap": {"bar": "missed, with an error in a change of 23%, against a bar of 9% and 39% for predicting no change", "least_change_taken_as_resolved": "26%"}, "mean bond length": {"bar": "missed, with an error in a change of 2.7% among films, against a bar of 2% and 22% for predicting no change", "least_change_taken_as_resolved": "4%"}, "mean coordination number": {"bar": "missed, with an error in a change of 13% (15% among films), against a bar of 10% and 69% for predicting no change", "least_change_taken_as_resolved": "17%"}}}, "caution": "Some of these results are doubtful; see the notes after them.", "atoms_in_the_cell": {"Al": 20, "B": 5, "La": 11, "N": 23, "O": 33, "Y": 9}, "density_g_per_cm3": 4.392, "youngs_modulus_gpa": 97.198, "mean_coordination": 4.8, "mean_bond_length_angstrom": 2.157, "formation_energy_ev_per_atom": -2.544, "static_dielectric_constant": 17.16, "refractive_index": 2.041, "tauc_gap_ev": 3.924, "bulk_modulus_gpa": 88.607, "shear_modulus_gpa": 36.897, "electronic_dielectric_constant": 3.998, "hse06_gap_between_levels_at_gamma_ev": 3.372, "failures": [], "structure_from_the_learned_potential": {"cubic_cell_side_angstrom": 11.251, "positions_angstrom": {"Al": [[3.864, 4.096, 4.927], [8.071, 9.867, 4.386], [2.428, 3.256, 9.941], [1.136, 10.741, 8.669], [5.526, 9.774, 2.227], [7.367, 5.488, 0.777], [4.784, 1.414, 8.692], [11.06, 1.582, 10.849], [4.657, 9.798, 8.936], [9.297, 5.571, 7.627], [9.349, 3.575, 5.44], [6.879, 3.655, 3.532], [2.867, 2.892, 6.875], [9.507, 4.217, 10.096], [3.873, 5.479, 8.388], [7.882, 8.634, 1.441], [2.532, 9.791, 3.784], [8.394, 1.263, 4.38], [7.146, 0.423, 9.548], [10.055, 6.297, 0.992]], "B": [[10.667, 10.344, 3.738], [5.539, 6.805, 9.784], [10.734, 6.5, 9.6], [5.795, 8.165, 11.096], [1.564, 2.221, 1.414]], "La": [[6.838, 8.096, 7.412], [10.444, 1.863, 7.708], [9.714, 9.304, 9.655], [7.644, 6.733, 4.243], [3.605, 7.096, 5.638], [6.614, 4.163, 7.389], [11.186, 8.318, 6.221], [4.411, 5.162, 1.332], [2.09, 8.026, 9.936], [0.915, 1.471, 4.163], [3.165, 0.091, 0.111]], "N": [[8.78, 1.888, 6.017], [1.968, 0.956, 2.02], [6.506, 1.89, 8.437], [5.225, 9.919, 7.187], [9.081, 4.751, 0.502], [10.783, 7.271, 10.803], [7.965, 2.293, 2.906], [3.983, 4.444, 6.81], [4.93, 8.207, 9.869], [8.006, 10.459, 8.484], [0.042, 11.201, 10.072], [5.593, 6.053, 8.594], [5.453, 0.376, 1.825], [6.341, 9.186, 0.598], [6.076, 6.708, 11.158], [2.35, 3.028, 5.088], [1.445, 2.399, 11.214], [2.873, 10.26, 8.998], [0.615, 9.857, 3.487], [10.292, 4.224, 6.848], [10.409, 6.929, 8.219], [7.166, 9.134, 3.046], [9.524, 11.03, 3.834]], "O": [[2.325, 8.977, 5.393], [11.049, 5.098, 9.637], [0.998, 6.352, 5.598], [6.217, 4.201, 0.216], [1.072, 3.204, 2.288], [5.834, 7.276, 5.432], [3.93, 9.221, 2.884], [8.017, 6.216, 6.652], [3.357, 5.427, 3.841], [0.478, 9.142, 8.285], [8.454, 6.993, 1.543], [10.916, 5.788, 2.44], [8.697, 8.74, 5.569], [5.296, 3.245, 4.284], [5.314, 0.006, 9.815], [10.008, 2.568, 9.867], [8.365, 4.718, 8.873], [4.162, 3.022, 1.577], [9.235, 9.699, 0.891], [10.549, 3.401, 4.154], [7.841, 4.357, 4.861], [7.095, 0.067, 4.693], [3.909, 2.231, 9.961], [10.3, 1.251, 1.2], [2.974, 0.12, 4.48], [3.875, 1.49, 7.203], [6.64, 5.166, 2.543], [2.667, 6.733, 7.934], [7.627, 1.128, 11.043], [1.723, 3.141, 8.244], [0.992, 0.35, 7.088], [3.106, 4.91, 9.939], [1.913, 9.443, 0.464]], "Y": [[0.895, 5.198, 7.552], [6.95, 0.343, 6.835], [5.717, 2.219, 0.182], [0.128, 10.407, 1.153], [7.925, 0.286, 1.668], [4.186, 1.506, 3.182], [9.903, 3.312, 2.028], [1.017, 4.925, 3.866], [3.178, 10.72, 6.597]]}}, "structure_relaxed_by_dft": {"cubic_cell_side_angstrom": 11.256, "positions_angstrom": {"Al": [[3.869, 4.08, 4.951], [8.074, 9.888, 4.367], [2.443, 3.245, 9.994], [1.14, 10.769, 8.693], [5.558, 9.801, 2.226], [7.355, 5.498, 0.786], [4.784, 1.428, 8.709], [11.064, 1.586, 10.857], [4.665, 9.8, 8.928], [9.299, 5.568, 7.614], [9.348, 3.569, 5.431], [6.885, 3.668, 3.526], [2.868, 2.886, 6.911], [9.479, 4.204, 10.086], [3.874, 5.457, 8.439], [7.893, 8.637, 1.449], [2.537, 9.813, 3.785], [8.385, 1.267, 4.352], [7.161, 0.467, 9.514], [10.044, 6.288, 0.975]], "B": [[10.675, 10.369, 3.742], [5.544, 6.823, 9.782], [10.698, 6.51, 9.6], [5.839, 8.189, 11.088], [1.591, 2.201, 1.421]], "La": [[6.838, 8.097, 7.396], [10.379, 1.818, 7.713], [9.692, 9.322, 9.67], [7.64, 6.748, 4.234], [3.587, 7.07, 5.691], [6.597, 4.174, 7.34], [11.174, 8.326, 6.235], [4.382, 5.149, 1.317], [2.02, 8.034, 9.907], [0.927, 1.474, 4.169], [3.24, 11.245, 0.153]], "N": [[8.748, 1.89, 6.001], [2.0, 0.921, 2.002], [6.504, 1.918, 8.414], [5.221, 9.907, 7.17], [9.054, 4.753, 0.485], [10.768, 7.287, 10.801], [7.967, 2.309, 2.88], [3.992, 4.433, 6.841], [4.943, 8.228, 9.877], [8.054, 10.527, 8.446], [0.042, 11.199, 10.096], [5.579, 6.085, 8.577], [5.471, 0.388, 1.801], [6.378, 9.221, 0.582], [6.148, 6.732, 11.132], [2.319, 3.058, 5.144], [1.412, 2.431, 11.245], [2.88, 10.271, 9.009], [0.622, 9.892, 3.509], [10.283, 4.208, 6.843], [10.39, 6.946, 8.223], [7.166, 9.123, 3.051], [9.519, 11.041, 3.802]], "O": [[2.341, 8.972, 5.381], [11.01, 5.103, 9.632], [0.974, 6.346, 5.613], [6.197, 4.214, 0.238], [1.116, 3.173, 2.334], [5.821, 7.23, 5.441], [3.925, 9.311, 2.828], [8.048, 6.237, 6.624], [3.358, 5.419, 3.875], [0.474, 9.176, 8.291], [8.458, 6.995, 1.554], [10.907, 5.71, 2.402], [8.715, 8.761, 5.542], [5.317, 3.239, 4.318], [5.351, 0.003, 9.779], [10.009, 2.561, 9.865], [8.354, 4.711, 8.849], [4.163, 3.014, 1.607], [9.252, 9.696, 0.899], [10.553, 3.383, 4.154], [7.863, 4.371, 4.84], [7.086, 0.072, 4.669], [3.906, 2.199, 10.003], [10.303, 1.253, 1.204], [2.986, 0.131, 4.501], [3.875, 1.481, 7.222], [6.634, 5.179, 2.552], [2.639, 6.685, 7.982], [7.637, 1.151, 11.015], [1.756, 3.164, 8.296], [0.984, 0.371, 7.113], [3.166, 4.889, 10.02], [1.907, 9.385, 0.487]], "Y": [[0.875, 5.167, 7.566], [6.931, 0.359, 6.811], [5.725, 2.215, 0.207], [0.144, 10.411, 1.17], [7.985, 0.31, 1.618], [4.224, 1.487, 3.195], [9.945, 3.341, 2.015], [1.02, 4.91, 3.884], [3.175, 10.721, 6.604]]}}, "notes_on_the_results": {"known_limit": "Over the 6 cells of amorphous Al₄₆La₂₄Y₁₉B₁₁ oxynitride with 41% N, 9 of the 30 B atoms have only two neighbours. The learned potential's fast quench often leaves such atoms, so boron's coordination here, and the properties that depend on it, needn't be a real glass's."}, "run_times": ["melt and quench on the learned potential PET-MAD-S 1.6 (with VASP's single points, to correct its pressure), 6 runs (101 atoms): 5,597 to 9,266 s each on 4 vCPUs (AMD EPYC, Intel Xeon).", "r²SCAN+rVV10 relaxation in VASP, 6 runs (101 atoms): 414 to 1,447 s each on 16 vCPUs (AMD EPYC).", "r²SCAN response to a field in VASP, 4 runs (101 atoms): 1,700 to 3,010 s each on 16 vCPUs (AMD EPYC).", "r²SCAN+rVV10 force constants in VASP, 4 runs (101 atoms): 809 to 1,157 s each on 16 vCPUs (AMD EPYC, Intel Xeon).", "r²SCAN+rVV10 elastic constants in VASP, 6 runs (101 atoms): 821 to 1,356 s each on 16 vCPUs (AMD EPYC, Intel Xeon).", "HSE06 levels in VASP, 4 runs (101 atoms): 262 to 534 s each on 16 vCPUs (AMD EPYC).", "r²SCAN optical spectrum in VASP, 4 runs (101 atoms): 910 to 1,420 s each on 16 vCPUs (AMD EPYC)."]}